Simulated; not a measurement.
{"formula": "Ba2YbCmO6", "space_group": "Fm-3m", "property": "refractive index and optical absorption", "method": {"name": "r²SCAN by independent particles, moved to HSE06's gap, without excitons, local fields, phonons or spin–orbit coupling", "program": "dft", "known_error": "In our test on PbTe, whose gap spin–orbit coupling nearly closes, this method falsely made it a solar cell of 28% efficiency."}, "notes": ["Spin–orbit coupling, which is left out, splits a partly filled f shell, and may change the gap and this spectrum markedly.", "The onsets share the error of HSE06's gap. We have no test on such magnets, and in our tests on four magnetic dioxides of actinides HSE06 missed the measured gap by 0.3 eV on average.", "The remaining notes are on the crystal's structure and ground state.", "Nearly all the compounds of Cm from which the hull is built are copies of like elements' compounds, so a missing competing phase is likelier than usual.", "r²SCAN binds trivalent Yb too weakly, by about 0.6 eV for each Yb atom beyond its usual error, and divalent YbCl₂ by 0.4, in our tests against measurement. It also puts Yb's filled 4f levels too high, which narrows the gap of a compound of divalent Yb or closes it.", "Beside the open 4f shell of trivalent Ce, Eu or Yb, the gap in r²SCAN usually opens at the 4f levels, and was 4 to 8 times too narrow in our tests on five oxides.", "With spin–orbit coupling a gap in r²SCAN is usually too narrow, so it needn't be nearer the real one than the gap without.", "r²SCAN can choose the wrong magnetic order, or give one to a crystal that really has none."], "caution": "Some of these results are doubtful; see the notes after them.", "structure": {"cell": {"a": 8.629}, "sites": [["Ba", "8c", 0.25, 0.25, 0.25], ["Yb", "4a", 0, 0, 0], ["Cm", "4b", 0.5, 0.5, 0.5], ["O", "24e", 0.2509, 0, 0]], "relaxed_in": "r²SCAN", "starting_structure": "a guess, made by putting other elements into another crystal's structure, with its cell estimated from like compounds, by learned potentials and a fit to DFT's volumes"}, "values": {"refractive_index_at_long_wavelengths": 4.73, "electronic_permittivity": 24.5, "refractive_index_at_589_nm": 1.15, "abbe_number": null, "onset_of_direct_absorption_at_1_per_μm_eV": 0.76, "onset_above_band_gap_eV": 0.01, "onset_of_direct_absorption_at_10_per_μm_eV": 0.77, "direct_absorption_at_589_nm_per_μm": 42, "efficiency_of_an_ideal_solar_cell_0.5_μm_thick_by_direct_absorption_percent": 24.9}, "ground_state": {"method": "r²SCAN", "program": "dft", "energy_above_hull_meV_per_atom": 2, "magnetic_order": "ferrimagnetic"}, "notes_on_the_results": {"notes": ["Spin–orbit coupling takes much of r²SCAN's gap, so this spectrum, which lacks it, may be far from the real one.", "Every transition is moved up by 0.60 eV, which makes the least direct gap 0.76 eV, as in HSE06. That is also its band gap, to within 0.02 eV.", "The transition across r²SCAN's least direct gap, at L, is weak: its Kane energy 2|p|²/m is 0.43 eV, as a mean over polarisations. That is summed over the 2 transitions within about 0.03 eV of the lowest. No transition at that point up to 3.0 eV higher has a mean Kane energy of 1 eV. But absorption is strong just above that gap, so the transition across the least direct gap doesn't describe the edge.", "The polarisations' onsets lie close together: their spread, from where one reaches 1 per μm to where all do, is 0.01 eV.", "Up to 8 eV, the mean ε₂, smoothed by 0.1 eV, has peaks of 76 at 0.9 eV, 5.0 at 2.1 eV, 1.7 at 3.6 eV and 2.7 at 4.4 eV.", "Light of 589 nm lies above the direct gap, so the index there is the real part of a complex one, which we haven't tested and which can change fast with the wavelength. The mean index doesn't rise from 656 nm to 486, where it is 1.51 and 1.17, so it has no Abbe number.", "The mean indices, the absorption, its onsets and the efficiency are from n and k averaged over the three principal polarisations, whose permittivities are the eigenvalues of the complex tensor. The electronic permittivity is the mean of those eigenvalues in the static limit, and so needn't be the mean index squared. At 589 nm the three polarisations have indices of 0.48, 0.48 and 2.50, and coefficients 4πk/λ of 37, 37 and 51 per μm. Where the polarisations differ much, a real film or powder can be far from their mean, depending on its grains' size and orientation. For the first and second polarisations, ε₁ is negative, and a flat face would reflect 63% of the light, so the coefficient says how fast light dies away inside the crystal, and not how much of a beam is absorbed. Strong transitions at lower photon energies push at least one polarisation's ε₁ near or below zero there. Local fields and those transitions' lifetimes would move and weaken that resonance, so the values at this wavelength are only rough.", "Sunlight (AM1.5G) offers 57.6 mA/cm² above the band gap of 0.75 eV, of which a film 500 nm thick on a mirror, with no reflection at its front, absorbs 57.3. With only the radiative loss of a perfect absorber with that gap, a film's efficiency would be 24.9%. That is as uncertain as the absorption near the edge.", "The shift exceeds the gap that it corrects, so the strength of the absorption near the edge is uncertain. Where that absorption is strong, the index is uncertain too, even at long wavelengths. In a magnet one shift for all transitions is crude, and those within an ion's own shell, which colour many such crystals, are missing. Its magnetic order, with its orbitals, has less symmetry than the given structure, and so adds to any difference between polarisations. Domains, or warmth, would average that part out. With Cm, spin–orbit coupling could lower the edge by anything from almost nothing to about 1.2 eV, and no value from this spectrum is corrected for that. If p, d or f levels of Cm form a band edge, spin–orbit coupling mixes them, which can brighten a weak or forbidden transition, though not one that parity forbids. r²SCAN misplaces the f levels of Yb and Cm, so the transitions from or to them are unreliable.", "The order of its spins splits polarisations that the given structure makes alike, so the spread of the onsets is unsure, and the birefringence may owe something to that order.", "The remaining notes are on the crystal's structure and ground state.", "A distortion to a lower symmetry strains the crystal by up to 0.8% and shifts atoms by up to 0.05 Å, which is averaged out in the structure that is given."]}, "run_times": {"this_property": ["HSE06 single point with band energies, 2 runs (10 atoms, 75 k-points, spin-polarised): 6.9 min (bands at 6 k-points) and 8.6 min (bands at 7 k-points) on 16 vCPUs (Intel Xeon).", "PBEsol+U single point, 2 runs (10 atoms, 16 k-points, spin-polarised): 18 to 27 s each on 4 vCPUs (Intel Xeon).", "PBEsol+U search for the lowest filling of the orbitals (10 atoms, 16 k-points, spin-polarised, light settings): 15 s on 4 vCPUs (Intel Xeon).", "HSE06 single point (10 atoms, 75 k-points, spin-polarised): 3.2 min on 16 vCPUs (Intel Xeon).", "r²SCAN single point with independent-particle optics, 2 runs (10 atoms, 6×6×6 k-mesh, spin-polarised): 1.8 min (1 k-point for the optics, 40 empty bands) and 27 min (61 empty bands, k·p interpolation between the k-points) on 4 vCPUs (Intel Xeon).", "Together these used 6.9 vCPU-hours."]}}